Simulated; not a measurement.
{"formula": "K2Cu3FeF12", "space_group": "P1", "property": "relaxed structure and formation energy", "method": {"name": "r²SCAN+U (U = 3 eV on Cu and 2.5 eV on Fe)", "program": "dft", "known_error": "On oxides, oxysalts and halides of mono- and divalent Cu in our tests, each left out of the fit of its elements' energies, it missed measured formation enthalpies by 0.02 eV per atom on average. Its competing phases and elements may have used any of our builds. Put on one zero, their energies agreed within 0.13 meV per atom in nine of ten, but about one magnetic run in fifty ended in another state."}, "notes": ["The hull is built from a list of measured and predicted phases of these elements, in the same method. Most of those were relaxed by a learned potential and then loosely by DFT, which in a few left the potential's cell as it was.", "The energies of the metals with a U, and of O₂, F₂ and Cl₂, each have a shift that is fitted to measured formation enthalpies.", "In our tests on fluorides of Cr and Co, the method favoured the metal's higher valence by about 0.2 eV per metal atom, which bears on the energy above the hull.", "A label such as K1 counts that element's sites, in the structure's order.", "The formation energy is relative to bcc K, Cu's fitted energy, Fe's fitted energy and F₂'s fitted energy.", "Our list of phases has no other structure of this formula, so none was compared.", "In our tests on five chlorides and bromides, the gap in r²SCAN with a U was up to 1.5 eV too narrow. We have tested no fluoride, whose gap may be several eV too narrow.", "r²SCAN+U can choose the wrong magnetic order, or give one to a crystal that really has none.", "Where Cu is beyond divalent, the gap and the moments can be false: r²SCAN with a U gave both to LaCuO₃, whose films are paramagnetic metals (Wang et al., arXiv:2504.07369, 2025).", "With a U, an order of the d orbitals can distort a crystal far more than it really does."], "caution": "Some of these results are doubtful; see the notes after them.", "structure": {"cell": {"a": 6.989, "b": 7.147, "c": 7.191, "alpha": 94.32, "beta": 116.39, "gamma": 116.82}, "sites": [["K", "1a", 0, 0, 0], ["K", "1a", 0.4994, 0.247, 0.7349], ["Cu", "1a", 0.3578, 0.6379, 0.4875], ["Cu", "1a", 0.8617, 0.6381, 0.4858], ["Cu", "1a", 0.8669, 0.1398, 0.4948], ["Fe", "1a", 0.3627, 0.6413, 0.9959], ["F", "1a", 0.1104, 0.2744, 0.4191], ["F", "1a", 0.1155, 0.3327, 0.7928], ["F", "1a", 0.1209, 0.7203, 0.4281], ["F", "1a", 0.1285, 0.7275, 0.8602], ["F", "1a", 0.232, 0.5435, 0.1792], ["F", "1a", 0.4858, 0.7213, 0.8003], ["F", "1a", 0.5977, 0.5523, 0.1234], ["F", "1a", 0.6158, 0.5744, 0.5609], ["F", "1a", 0.6246, 0.9431, 0.1998], ["F", "1a", 0.6397, 0.0014, 0.5865], ["F", "1a", 0.7478, 0.3284, 0.4229], ["F", "1a", 0.9907, 0.9531, 0.5814]], "relaxed_in": "r²SCAN+U (U = 3 eV on Cu and 2.5 eV on Fe)", "before_relaxation": {"source": "a guess, made by putting other elements into a known structure and scaling its cell", "space_group": "R-3m", "cell": {"a": 7.025, "c": 18.414}, "sites": [["K", "6c", 0, 0, 0.3765], ["Cu", "9d", 0.5, 0, 0.5], ["Fe", "3a", 0, 0, 0], ["F", "18h", 0.1298, 0.8702, 0.9421], ["F", "18h", 0.1351, 0.8649, 0.1932]]}}, "values": {"formation_energy_eV_per_atom": -2.278, "energy_above_hull_meV_per_atom": 13, "band_gap_eV": 1.06, "gap_is_direct": false, "least_direct_gap_eV": 1.11, "density_g_per_cm3": 3.41, "volume_Å3_per_atom": 14.97, "magnetic_order": "ferrimagnetic", "kind_of_order_is_decided_in_this_method": true, "net_moment_μB_per_formula_unit": 3.0, "dimensions_of_bonding": 3, "is_polar": true, "nearest_neighbours_Å": {"Cu–F": 1.87, "Fe–F": 1.9, "K–F": 2.71}, "neighbours": {"K1": "9 F at 2.73 to 3.40 Å [1 more F at 3.67 Å]", "K2": "8 F at 2.71 to 3.34 Å [1 more F at 3.44 Å]", "Cu1 and Cu2": "6 F (4 at 1.88 to 1.93 and 2 at 2.23 to 2.31 Å) [CuF₆ octahedron, uneven bonds, angles 81 to 100°]", "Cu3": "6 F (1 at 1.87, 3 at 1.88 and 2 at 1.90 Å) [CuF₆ octahedron, angles 84 to 94°]", "Fe": "6 F at 1.90 to 1.95 Å [FeF₆ octahedron, angles 85 to 96°]", "F1 and F10": "2 Cu (1 at 1.88 and 1 at 2.23 Å) (127 to 129° apart) and 2 K at 2.72 to 3.03 Å", "F2": "1 Cu at 1.90 Å, 1 Fe at 1.95 Å (Cu–F–Fe 146°) and 2 K at 2.90 and 3.19 Å", "F3 and F11": "2 Cu at 1.87 to 1.92 Å (133 to 142° apart) and 1 K at 3.26 to 3.34 Å", "F4 and F7": "1 Fe at 1.90 to 1.91 Å, 1 Cu at 2.24 to 2.31 Å (Fe–F–Cu 126 to 127°) and 1 K at 2.77 to 3.01 Å", "F5 and F9": "1 Cu at 1.88 to 1.91 Å, 1 Fe at 1.92 to 1.93 Å (Cu–F–Fe 136 to 149°) and 1 K at 3.33 to 3.40 Å", "F6": "1 Cu at 1.93 Å, 1 Fe at 1.95 Å (Cu–F–Fe 139°) and 1 K at 2.73 Å", "F8": "2 Cu at 1.90 and 1.91 Å (135° apart) and 2 K at 2.71 and 3.17 Å", "F12": "2 Cu at 1.90 and 1.93 Å (137° apart) and 2 K at 2.77 and 2.97 Å"}, "shortest_distances_of_other_pairs_Å": {"Cu–Cu": 3.46, "Cu–Fe": 3.55, "K–Cu": 3.61, "K–Fe": 3.95}, "lowest_mixture_of_other_formulas": [{"formula": "K2CuF5", "space_group": "Pnma", "share_of_atoms": 0.444, "formation_energy_eV_per_atom": -2.427, "structure_is_from": "our own calculations"}, {"formula": "CuF2", "space_group": "P2_1/c", "share_of_atoms": 0.333, "formation_energy_eV_per_atom": -1.878, "structure_is_from": "the Materials Project"}, {"formula": "FeF3", "space_group": "R-3c", "share_of_atoms": 0.222, "formation_energy_eV_per_atom": -2.638}], "energy_above_that_mixture_meV_per_atom": 13}, "notes_on_the_results": {"notes": ["DFT reaches this structure both by itself and after a learned potential has taken the relaxation's first steps. No distortion of lower symmetry was looked for, except any that an order of spins or orbitals brings, so the crystal may be unstable against one.", "The crystal's relaxation began in space group R-3m with 18 atoms in the primitive cell, and didn't keep that symmetry.", "Through its 6 F, each Cu shares corners with 4 Cu (Cu–F–Cu 127 to 142°) and 2 Fe. Through its 6 F, Fe shares corners with 6 Cu. That count leaves out K.", "Occupations of the d shells' natural orbitals, out of 1 for each spin, with U = 3 eV on Cu and 2.5 eV on Fe: Cu1, majority 1.00 × 2, 0.99 × 3 and minority 1.00 × 2, 0.99, 0.97, 0.21; Cu3, majority 0.99 × 5 and minority 0.99 × 3, 0.47, 0.40; Cu2, majority 1.00 × 2, 0.99 × 2, 0.98 and minority 1.00 × 2, 0.99 × 2, 0.21; Fe, majority 0.99 × 4, 0.98 and minority 0.23, 0.19, 0.09 × 2, 0.07.", "The electrons with a U may settle in several states, and this is the lowest that a search found in this cell. The orbitals with a U have less symmetry than the starting structure, and the atoms were free to follow.", "The band gap is indirect, from the zone-boundary point k = (0.5, 0, 0) to the zone-boundary point k = (−0.5, 0.5, 0.5). Both edges of the gap belong to the majority spin. The least direct gap within one spin lies at the zone-boundary point k = (0, 0.5, 0). Here k is in the reciprocal axes of the conventional cell."]}, "run_times": {"relaxation_and_ground_state": ["The learned potential PET-OMat, first guess at the structure, which DFT may not use (18 atoms): 8 s on 4 vCPUs (AMD EPYC).", "r²SCAN+U single point, 3 runs (18 atoms): from 27 s (5×5×5 k-mesh, light settings) to 49 s (50 k-points, spin-polarised) on 4 vCPUs (Intel Xeon), summing to 2.0 min.", "r²SCAN+U search for the lowest filling of the orbitals, 4 runs (spin-polarised, light settings): from 81 s (18 atoms, 2×2×2 k-mesh) to 11 min (18 atoms, 12 k-points) on 4 vCPUs (Intel Xeon), summing to 16 min.", "r²SCAN+U relaxation, 14 runs (spin-polarised): from 14 s (18 atoms, 4×4×4 k-mesh, 5 steps) to 11 min (36 atoms, 72 k-points, 24 steps) on 16 vCPUs (Intel Xeon), summing to 40 min.", "r²SCAN+U single point, 7 runs (18 atoms, spin-polarised): from 16 s (4×4×4 k-mesh, light settings) to 29 s (5×5×5 k-mesh, light settings) on 4 vCPUs (Intel Xeon), summing to 2.5 min.", "r²SCAN+U single point, 58 runs: from 10 s (18 atoms, 4×4×4 k-mesh, spin-polarised, light settings) to 5.5 min (36 atoms, 256 k-points, spin-polarised) on 16 vCPUs (Intel Xeon), summing to 60 min.", "r²SCAN+U single point with band energies, 2 runs (18 atoms, 180 k-points, spin-polarised): 49 s (bands at 21 k-points) and 1.9 min (bands at 113 k-points) on 16 vCPUs (Intel Xeon).", "Together these used 29 vCPU-hours."]}}